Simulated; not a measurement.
{"material": "amorphous SiO₂/largely crystalline HfO₂ with an oxide layer of 50% In and 50% Li", "family": "dipole layers between amorphous silica and largely crystalline hafnia", "design": {"dopant": "Li", "codopant": "In", "share": 50}, "added_cations_1e14_per_cm2": {"In": 3.63, "Li": 3.63}, "method": "Learned potentials made this structure. NEP89 quenched the two films, and PET-MAD relaxed them, and then, with every mass set to 25 u, melted the middle of the stack at 5000 K, held it at 3200 K for 4.5 ps, cooled it to 1400 K in 9 ps and then to 100 K, and relaxed it. r²SCAN at 500 eV (PAW, Γ point, dipole correction) then relaxed it for up to 12 steps, towards 0.12 eV/Å. Atoms tagged 0 stayed where the potentials put them, and those tagged 2 moved as one body. The undoped stacks' and crystalline oxides' values were calculated beforehand in the DFT code, with the same PAW files. A threshold shift is the vacuum step of a blank, which is the same stack with a layer of HfO₂, less this stack's.", "check_against_measurements": "This method missed its check: for six elements, differences between mean shifts were 0.32 V off, where 0.25 was allowed and predicting no change gives 0.44. That supports a large change's direction, and not its size. The other quantities are unchecked. No measured shift was compared for In. No measured shift was compared for Li.", "limits": "There is no silicon channel, gate metal or fixed charge, and the layer was put at the interface by hand. The potentials have no explicit long-range electrostatics. PET-MAD's energies favour large dipoles more than r²SCAN's do, so it probably exaggerates differences between layers. The slab's free faces can set its gap. The melt's height is fixed by an assumed volume for each oxide, which the added thickness mostly repeats.", "note": "This is one small glass. Its step scatters from glass to glass by 0.6 to 1.2 V, depending on the layer, so only the mean of many is a prediction. A state's shares are as the DFT code divides it among the atoms, and another division would give other shares.", "zero_of_the_shifts": "The blank only adds HfO₂ to HfO₂, which should shift nothing, yet its vacuum step lies 0.26 ± 0.05 V from that of the stack with no layer, for an unknown cause. So the zero of these shifts is unsure by about that much, and those from the blank were mostly more negative than the measured ones.", "threshold_shift_of_all_cells_V": {"mean": -0.662, "standard_error": 0.074, "cells": 127, "mean_from_the_stack_with_no_layer": -0.394}, "r2SCAN": {"vacuum_step_hafnia_less_silica_eV": -0.681, "slab_gap_eV": 3.661, "highest_filled_state_shares": {"Si": 0.03, "O": 0.94, "Hf": 0.0, "Li": 0.02, "In": 0.01}, "lowest_empty_state_shares": {"Si": 0.05, "O": 0.56, "Hf": 0.06, "Li": 0.03, "In": 0.31}, "threshold_shift_V": -1.624, "largest_force_left_eV_per_angstrom": 0.109, "dopants": {"In": {"effective_coordination_number": 4.38, "oxygen_bond_angstrom": 2.102, "share_of_its_oxygens_on_Si": 0.5, "share_of_its_oxygens_on_Hf": 0.5}, "Li": {"effective_coordination_number": 2.56, "oxygen_bond_angstrom": 1.898, "share_of_its_oxygens_on_Si": 0.73, "share_of_its_oxygens_on_Hf": 0.27}}, "Si_O_Si_bridges": 40, "oxygens_on_one_Si": 16, "O_O_bonds": 0}, "structure_from_the_learned_potentials": {"cell_angstrom": [10.5, 10.5, 29.0], "elements": "Si O Si Si Si O O Si O O Si O O O O O Si O Si O O O O Si O Si Si O O O O Si O O O Si Si Si O O O Si Si Si Si O Si O O O O O O Si O O Si O O O O O O O O O Si O O Si O O Hf Hf O O O O Hf O Hf O O O O O O O Hf O O O O Hf Hf O O O Hf Hf O O Hf Hf O O O Hf O O O O O O O Hf Hf O Hf O O O O O O O O Hf O Hf O Hf Hf O O Hf O Hf O Hf O Hf Hf O O Li In Li Li O O In In O O In O O Li O", "tags": "0001010000011000011101010110001101000011101101101010110000110100111010112122212111221112112122221221222122112211222122111122111212112112212211111111111111111111", "positions_angstrom": [[4.517, 4.554, 6.477], [3.075, 4.313, 7.17], [4.161, 9.939, 6.494], [6.778, 10.244, 12.382], [8.043, 7.101, 6.56], [4.194, 0.88, 10.536], [4.951, 3.144, 5.821], [3.866, 0.668, 8.975], [1.1, 3.578, 8.837], [8.564, 9.489, 8.926], [5.426, 1.963, 6.838], [9.583, 10.37, 11.116], [9.322, 3.606, 13.706], [9.339, 2.092, 8.565], [1.422, 2.11, 6.73], [8.844, 5.83, 5.963], [1.598, 0.598, 7.311], [3.163, 0.262, 14.053], [4.99, 2.005, 11.455], [7.237, 9.231, 11.172], [9.036, 8.365, 6.622], [6.38, 4.853, 12.222], [6.899, 2.22, 7.403], [4.122, 9.472, 14.031], [2.257, 0.732, 8.789], [5.235, 4.952, 11.104], [8.702, 9.159, 10.453], [7.51, 6.721, 8.057], [4.508, 1.939, 8.192], [8.569, 0.456, 6.668], [1.263, 6.665, 11.934], [10.266, 7.26, 12.077], [5.689, 4.797, 7.584], [3.762, 5.557, 11.431], [2.621, 10.382, 6.275], [6.006, 6.187, 8.356], [9.541, 4.578, 6.679], [8.461, 1.982, 7.184], [5.805, 5.922, 9.914], [5.015, 3.384, 10.549], [9.559, 7.8, 10.694], [9.264, 9.726, 7.458], [0.48, 1.133, 14.878], [2.301, 5.342, 12.214], [1.624, 3.633, 7.284], [0.141, 0.894, 13.266], [9.684, 10.236, 12.712], [5.227, 0.574, 6.023], [6.402, 1.241, 11.825], [0.638, 4.596, 6.42], [9.617, 1.816, 15.517], [5.017, 7.252, 7.635], [10.396, 8.732, 12.98], [5.676, 10.453, 16.091], [9.304, 4.631, 8.312], [4.519, 5.859, 5.486], [5.155, 7.275, 6.009], [0.322, 10.137, 7.503], [5.517, 9.625, 13.169], [4.233, 2.471, 12.78], [6.736, 7.377, 5.625], [0.718, 6.919, 15.479], [4.384, 8.617, 5.588], [4.37, 9.854, 8.134], [3.77, 5.386, 19.497], [9.581, 3.586, 10.741], [9.214, 3.43, 15.306], [8.979, 3.137, 6.162], [2.649, 5.198, 13.758], [10.008, 3.449, 9.197], [0.47, 10.123, 15.518], [10.395, 4.272, 16.137], [3.794, 2.901, 21.994], [2.036, 6.515, 19.295], [9.037, 1.49, 21.508], [3.796, 1.529, 23.468], [2.046, 4.019, 21.691], [0.307, 7.875, 19.795], [0.295, 2.904, 21.989], [7.212, 2.641, 19.822], [5.538, 1.288, 19.429], [2.142, 7.863, 17.813], [5.542, 1.49, 21.508], [3.792, 6.788, 23.439], [2.042, 2.585, 17.941], [3.771, 7.855, 19.829], [5.513, 2.559, 17.849], [2.049, 9.275, 21.68], [5.579, 6.448, 19.288], [7.16, 9.835, 16.098], [7.294, 4.349, 23.512], [5.527, 5.07, 17.765], [3.791, 4.346, 23.514], [0.297, 8.159, 21.96], [5.542, 5.497, 23.078], [9.042, 4.016, 21.697], [9.23, 6.337, 12.831], [3.8, 9.585, 23.498], [9.047, 0.234, 23.086], [7.387, 9.122, 18.081], [5.542, 4.017, 21.702], [0.296, 4.349, 23.507], [7.297, 8.155, 21.964], [3.825, 3.875, 18.018], [0.293, 6.789, 23.432], [5.54, 6.744, 21.486], [3.833, 2.63, 19.814], [9.069, 6.68, 19.411], [5.551, 9.273, 21.683], [2.046, 6.748, 21.482], [8.916, 7.692, 17.657], [0.135, 5.382, 19.262], [7.291, 1.531, 23.469], [0.298, 9.586, 23.498], [0.296, 1.53, 23.459], [9.086, 1.237, 19.4], [3.798, 8.156, 21.961], [7.291, 6.789, 23.44], [7.144, 3.756, 17.932], [3.593, 3.751, 15.969], [5.384, 10.47, 17.716], [0.331, 2.654, 19.898], [9.038, 6.745, 21.482], [7.301, 9.586, 23.503], [7.346, 7.878, 19.831], [7.55, 5.366, 19.147], [2.052, 5.113, 17.688], [2.046, 5.497, 23.07], [4.601, 9.298, 15.622], [7.291, 2.902, 21.995], [9.074, 2.784, 18.055], [3.668, 2.198, 14.633], [9.044, 5.496, 23.073], [2.244, 10.39, 17.791], [7.276, 0.105, 19.48], [5.549, 0.234, 23.087], [2.05, 1.492, 21.506], [0.414, 3.733, 18.153], [9.046, 9.274, 21.681], [2.05, 0.235, 23.084], [3.867, 0.042, 19.714], [2.109, 1.19, 19.408], [3.781, 9.119, 18.235], [3.228, 8.203, 13.652], [0.344, 0.188, 19.622], [8.782, 0.182, 15.988], [8.378, 4.607, 12.169], [0.278, 3.015, 12.308], [9.518, 6.705, 16.04], [7.822, 3.854, 16.006], [5.352, 1.319, 15.343], [1.85, 5.156, 15.565], [1.452, 8.516, 14.549], [8.161, 10.332, 13.31], [9.119, 10.316, 17.82], [0.436, 9.246, 18.01], [1.647, 2.198, 14.94], [1.658, 4.017, 11.618], [2.616, 3.544, 10.191], [5.58, 7.929, 17.947]]}, "structure_after_r2SCAN": {"cell_angstrom": [10.5, 10.5, 29.0], "elements": "Si O Si Si Si O O Si O O Si O O O O O Si O Si O O O O Si O Si Si O O O O Si O O O Si Si Si O O O Si Si Si Si O Si O O O O O O Si O O Si O O O O O O O O O Si O O Si O O Hf Hf O O O O Hf O Hf O O O O O O O Hf O O O O Hf Hf O O O Hf Hf O O Hf Hf O O O Hf O O O O O O O Hf Hf O Hf O O O O O O O O Hf O Hf O Hf Hf O O Hf O Hf O Hf O Hf Hf O O Li In Li Li O O In In O O In O O Li O", "tags": "0001010000011000011101010110001101000011101101101010110000110100111010112122212111221112112122221221222122112211222122111122111212112112212211111111111111111111", "positions_angstrom": [[4.517, 4.554, 6.477], [3.075, 4.313, 7.17], [4.161, 9.939, 6.494], [7.088, 10.149, 12.394], [8.043, 7.101, 6.56], [4.273, 0.876, 10.522], [4.951, 3.144, 5.821], [3.866, 0.668, 8.975], [1.1, 3.578, 8.837], [8.564, 9.489, 8.926], [5.426, 1.963, 6.838], [9.848, 10.354, 11.042], [9.654, 3.68, 13.777], [9.339, 2.092, 8.565], [1.422, 2.11, 6.73], [8.844, 5.83, 5.963], [1.598, 0.598, 7.311], [3.596, 0.131, 14.216], [5.215, 1.903, 11.43], [7.565, 9.077, 11.252], [9.036, 8.365, 6.622], [6.606, 4.88, 12.231], [6.899, 2.22, 7.403], [4.557, 9.34, 14.184], [2.257, 0.732, 8.789], [5.457, 4.868, 11.115], [8.961, 9.122, 10.418], [7.51, 6.721, 8.057], [4.508, 1.939, 8.192], [8.569, 0.456, 6.668], [1.558, 6.658, 11.995], [10.561, 7.282, 12.024], [5.689, 4.797, 7.584], [3.941, 5.377, 11.413], [2.621, 10.382, 6.275], [6.006, 6.187, 8.356], [9.541, 4.578, 6.679], [8.461, 1.982, 7.184], [5.887, 5.889, 9.91], [5.346, 3.293, 10.562], [9.92, 7.813, 10.594], [9.264, 9.726, 7.458], [0.872, 1.104, 14.795], [2.512, 5.268, 12.266], [1.624, 3.633, 7.284], [0.474, 0.913, 13.179], [9.999, 10.249, 12.645], [5.227, 0.574, 6.023], [6.598, 1.06, 11.718], [0.638, 4.596, 6.42], [10.036, 1.789, 15.486], [5.017, 7.252, 7.635], [10.719, 8.748, 12.918], [6.185, 10.363, 16.184], [9.304, 4.631, 8.312], [4.519, 5.859, 5.486], [5.155, 7.275, 6.009], [0.322, 10.137, 7.503], [5.904, 9.51, 13.262], [4.561, 2.369, 12.81], [6.736, 7.377, 5.625], [1.181, 6.893, 15.585], [4.384, 8.617, 5.588], [4.37, 9.854, 8.134], [4.312, 5.24, 19.586], [9.65, 3.575, 10.754], [9.674, 3.412, 15.374], [8.979, 3.137, 6.162], [2.943, 5.1, 13.784], [10.008, 3.449, 9.197], [0.852, 10.101, 15.416], [10.899, 4.185, 16.21], [4.369, 2.759, 22.104], [2.597, 6.367, 19.403], [9.612, 1.348, 21.618], [4.371, 1.387, 23.578], [2.622, 3.877, 21.801], [0.868, 7.736, 19.91], [0.87, 2.762, 22.099], [7.781, 2.51, 19.93], [6.084, 1.169, 19.53], [2.722, 7.718, 17.937], [6.118, 1.348, 21.618], [4.367, 6.646, 23.549], [2.593, 2.457, 18.03], [4.356, 7.709, 19.927], [6.08, 2.449, 17.944], [2.624, 9.133, 21.79], [6.124, 6.338, 19.395], [7.691, 9.788, 16.206], [7.87, 4.207, 23.622], [6.079, 4.961, 17.879], [4.366, 4.204, 23.624], [0.873, 8.017, 22.07], [6.118, 5.355, 23.187], [9.618, 3.874, 21.807], [9.47, 6.404, 12.756], [4.375, 9.443, 23.608], [9.622, 0.092, 23.195], [7.946, 9.003, 18.174], [6.117, 3.875, 21.812], [0.872, 4.207, 23.616], [7.872, 8.013, 22.074], [4.383, 3.752, 18.088], [0.869, 6.647, 23.542], [6.115, 6.602, 21.596], [4.394, 2.501, 19.905], [9.621, 6.545, 19.532], [6.127, 9.131, 21.792], [2.622, 6.606, 21.591], [9.459, 7.562, 17.775], [0.68, 5.249, 19.336], [7.867, 1.389, 23.579], [0.874, 9.444, 23.608], [0.871, 1.388, 23.569], [9.649, 1.108, 19.508], [4.374, 8.014, 22.071], [7.867, 6.647, 23.55], [7.697, 3.646, 18.073], [4.075, 3.647, 16.025], [5.895, 10.38, 17.807], [0.898, 2.537, 19.986], [9.614, 6.603, 21.592], [7.876, 9.444, 23.613], [7.913, 7.766, 19.938], [8.099, 5.245, 19.283], [2.596, 4.996, 17.764], [2.621, 5.355, 23.18], [5.12, 9.178, 15.742], [7.867, 2.76, 22.105], [9.628, 2.633, 18.136], [4.098, 2.087, 14.696], [9.619, 5.354, 23.182], [2.769, 10.25, 17.896], [7.828, -0.014, 19.556], [6.124, 0.092, 23.196], [2.625, 1.35, 21.616], [0.957, 3.596, 18.226], [9.622, 9.132, 21.79], [2.625, 0.093, 23.194], [4.416, -0.092, 19.818], [2.661, 1.068, 19.512], [4.34, 8.998, 18.34], [3.649, 8.082, 13.802], [0.902, 0.061, 19.758], [9.362, 0.1, 16.119], [8.608, 4.637, 12.266], [0.449, 2.968, 12.329], [9.997, 6.61, 16.177], [8.328, 3.837, 16.151], [5.8, 1.207, 15.415], [2.333, 5.123, 15.659], [1.802, 8.462, 14.518], [8.488, 10.378, 13.26], [9.704, 10.181, 17.928], [0.994, 9.086, 18.164], [2.069, 2.135, 14.883], [1.767, 4.011, 11.648], [2.683, 3.641, 10.176], [6.152, 7.822, 18.053]]}, "run_times": ["melt and quench of 2 cells with the learned potential PET-MAD, 64 runs (160 atoms): 4,083 to 8,524 s each on 4 vCPUs (AMD EPYC).", "r²SCAN relaxation, 127 runs (160 atoms): 105 to 904 s each on 16 vCPUs (AMD EPYC, Intel Xeon).", "HSE06 single point, 4 runs (160 atoms): 442 to 1,433 s each on 16 vCPUs (AMD EPYC, Intel Xeon)."]}